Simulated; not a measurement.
{"formula": "CaGa", "space_group": "Cmcm", "property": "surface energy and work function", "of": {"face": "(0 1 0)", "termination": "Ca, with Ga at 0.91 Å beneath it as cut"}, "method": {"name": "r²SCAN on a slab", "program": "dft", "known_error": "In our r²SCAN tests, work functions were 0.2 eV too low on average and up to 0.7 (37 faces of 16 crystals), and five elements' mean surface energies within 21% of measurement; compounds' are untested."}, "notes": ["The surface stress is rough: in our test on one face of a metal, it went from 0.8 to 1.9 N/m with the mesh and the thickness.", "The cut breaks 22.3 Ca–Ca (3.84 Å) and 11.1 Ca–Ga (3.30 Å) bonds per nm², for the two new faces together.", "The slab is bare and stoichiometric. A learned potential (PET-OMat) chose its cut and starting positions, from which r²SCAN relaxed it. A reconstruction may have been missed, and no other thickness was tried."], "caution": "The crystal's structure or ground state is in some doubt; see the notes after the results.", "values": {"surface_energy_J_per_m2": 0.53, "work_function_eV": 2.72, "tensile_surface_stress_averaged_over_directions_N_per_m": 0.9, "outer_atoms_move_out_from_slab_middle_A": {"Ca": -0.04}}, "structure": {"cell": {"a": 4.11, "b": 11.474, "c": 4.366}, "sites": [["Ca", "4c", 0, 0.1455, 0.25], ["Ga", "4c", 0, 0.4335, 0.25]], "relaxed_in": "r²SCAN", "starting_structure": "a calculated one from the Materials Project", "slab": {"atoms": 12, "thickness_A": 17.2, "surface_cell": {"a": 4.11, "b": 4.37, "gamma": 90.0}}}, "ground_state": {"method": "r²SCAN", "program": "dft", "energy_above_hull_meV_per_atom": 0, "magnetic_order": "none"}, "notes_on_the_results": {"notes": ["The remaining notes are on the crystal's structure and ground state.", "Learned potentials relaxed some other structures of this formula and put them higher, and DFT didn't calculate them, so one may still be lower."]}, "run_times": {"this_property": ["The learned potential PET-OMat, first guess at the structure, which DFT may not use (4 atoms): 14 s on 4 vCPUs (AMD EPYC).", "The learned potential PET-OMat, screening and relaxations of candidate slabs, 3 runs (at most 112 atoms): from 33 s (1 face) to 2.3 min (12 faces) on 16 vCPUs (AMD EPYC), summing to 3.5 min.", "r²SCAN relaxation in a fixed cell, 3 runs (cell with vacuum): from 11 s (12 atoms, 81 k-points, 3 steps) to 24 s (16 atoms, 81 k-points, 5 steps) on 16 vCPUs (AMD EPYC), summing to 56 s.", "r²SCAN single point, 4 runs: from 10 s (4 atoms, 2,940 k-points) to 22 s (16 atoms, 196 k-points, cell with vacuum) on 16 vCPUs (AMD EPYC), summing to 69 s.", "r²SCAN single point, 2 runs (4 atoms): 26 s (2,184 k-points) and 27 s (1,989 k-points) on 4 vCPUs (AMD EPYC).", "Together these used 94 vCPU-minutes.", "These runs were for 3 cuts of its faces together."]}}